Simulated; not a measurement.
{"formula": "NaInO2", "space_group": "R-3m", "property": "band gap under pressure", "method": {"name": "r²SCAN, from cells of slightly less and more volume with the shape and atoms relaxed, at 0 K", "program": "dft", "known_error": "In our tests of r²SCAN on nine mostly stiff crystals without moments, the gap's dE/d ln V was on average 1.0 eV from the measured one and its dE/dP 7 meV per GPa, though a soft crystal's error per GPa can be many times that."}, "notes": ["The remaining notes are on the crystal's structure and ground state.", "The gap in r²SCAN is typically 20 to 30% too narrow, by our tests."], "caution": "The crystal's structure or ground state is in some doubt; see the notes after the results.", "structure": {"cell": {"a": 3.241, "c": 16.317}, "sites": [["Na", "3a", 0, 0, 0], ["In", "3b", 0, 0, 0.5], ["O", "6c", 0, 0, 0.2381]], "relaxed_in": "r²SCAN", "starting_structure": "a calculated one from the Materials Project"}, "values": {"gap_slope_with_pressure_meV_per_GPa": 43.6, "gap_slope_with_log_volume_eV": -4.44, "least_direct_gap_slope_with_log_volume_eV": -4.85, "hydrostatic_bulk_modulus_GPa": 102}, "ground_state": {"method": "r²SCAN", "program": "dft", "energy_above_hull_meV_per_atom": 0, "band_gap_eV": 2.69, "magnetic_order": "none"}, "notes_on_the_results": {"notes": ["With 2% less and more volume (steps of 0.02 in ln V), and the shape and atoms relaxed, the pressure changes by +2.13 and −1.95 GPa, which is a bulk modulus of 102 GPa. Each 1% of volume changes a by 0.25% and c by 0.51%.", "The r²SCAN gap changes by +89 meV when squeezed and by −88 meV when stretched, so dE/d ln V is −4.44 eV and dE/dP is 43.6 meV per GPa.", "The least direct gap changes by +98 meV when squeezed and by −96 meV when stretched, so its dE/d ln V is −4.85 eV and its dE/dP is 47.6 meV per GPa.", "The remaining notes are on the crystal's structure and ground state.", "Learned potentials relaxed some other structures of this formula and put them higher, and DFT didn't calculate them, so one may still be lower."]}, "run_times": {"this_property": ["r²SCAN relaxation in a fixed cell, 5 runs (4 atoms, 864 k-points): from 6 s (1 step) to 8 s (3 steps) on 4 vCPUs (AMD EPYC), summing to 37 s.", "r²SCAN single point with band energies, 3 runs (4 atoms, 196 k-points, bands at 48 k-points): 5 to 6 s each on 4 vCPUs (AMD EPYC), summing to 16 s.", "Together these used 3.5 vCPU-minutes."]}}